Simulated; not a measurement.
{"formula": "LaCuGeN", "space_group": "P4/nmm", "property": "orbital make-up of the electronic states", "method": {"name": "r²SCAN, with Löwdin's projections of the states", "program": "our DFT code", "known_error": "In our tests on 61 crystals, our DFT code and VASP agreed within 0.05 eV on a centre and 1 point on a share nine times in ten, but another choice of orbitals often changes a share by 10 to 60% of itself, and typically moves a centre by 0.1 eV, or by 0.3 for an early metal's d and 0.7 for a metal's p."}, "notes": ["Our DFT code projects the states on free atoms' orbitals, made orthogonal by Löwdin's method, and our own script averages over energy, so counts and shares are approximate.", "A shell's centre is the mean energy of the middle 80% of its filled states, over all its element's atoms, and its marks are the means around their 10% and 90% points. Its count includes its share of the bonds, so a formally empty shell has one too.", "What a shell has below the lowest energy that is counted, as in the 2s bands of N, O and F, is left out, so its count can be short.", "Energies are from the Fermi level, and states are counted down to −12 eV, or −17 for Ge 4s. A shell may have gaps between its marks, so its centre is a mean and needn't be a level. Weight in a distant band can pull a mark far out, and the centre too.", "Densities of states are of both spins, and are converged to about 5%, except beside narrow peaks and in dips. Those at the Fermi level are averaged over about 0.1 eV, so beside a steep edge they take in its tail.", "The rest of the states lies in shells that aren't named, such as most elements' outer s, or in no orbital, as between the atoms. Most metals' empty p shells aren't projected on, so their neighbours' counts and shares take in part of that weight.", "The d shell of La is wide enough to take in part of the neighbours' states, so its weight in the filled states and at the Fermi level can be too high.", "The f shell of La is empty in the free atom, so its count is mixed in from other states, and its weight in the filled states and at the Fermi level depends much on the projection."], "structure": {"origin_choice": 2, "cell": {"a": 3.903, "c": 8.696}, "sites": [["La", "2c", 0.25, 0.25, 0.3469], ["Cu", "2a", 0.75, 0.25, 0], ["Ge", "2c", 0.25, 0.25, 0.8416], ["N", "2c", 0.25, 0.25, 0.6227]], "relaxed_in": "r²SCAN", "starting_structure": "a calculated one from the Alexandria database"}, "values": {"filled_shells": {"La 5d": {"electrons_per_atom": 1.7, "centre_eV": -3.16, "lower_mark_eV": -6.5, "upper_mark_eV": -0.6}, "La 4f": {"electrons_per_atom": 0.2, "centre_eV": -2.27, "lower_mark_eV": -5.1, "upper_mark_eV": -0.4}, "Cu 3d": {"electrons_per_atom": 9.7, "centre_eV": -3.6, "lower_mark_eV": -4.7, "upper_mark_eV": -2.5}, "Ge 4s": {"electrons_per_atom": 1.3, "centre_eV": -8.85, "lower_mark_eV": -12.7, "upper_mark_eV": -3.1}, "Ge 4p": {"electrons_per_atom": 2.8, "centre_eV": -3.59, "lower_mark_eV": -6.4, "upper_mark_eV": -0.8}, "N 2p": {"electrons_per_atom": 4.0, "centre_eV": -3.51, "lower_mark_eV": -5.2, "upper_mark_eV": -1.9}}, "states_at_the_fermi_level_per_eV_per_atom": 0.21, "mean_states_per_eV_per_atom_in_ranges_from_the_fermi_level": {"−1.5 to 0 eV": 0.32, "−0.3 to 0 eV": 0.24, "0 to 0.3 eV": 0.19, "0 to 1.5 eV": 0.2}, "shares_at_the_fermi_level_percent": {"Ge 4p": 32, "La 5d": 27, "Cu 3d": 12, "N 2p": 10, "La 4f": 7, "Ge 4s": 4, "the rest": 8}, "states_at_the_fermi_level_per_eV_per_atom_of_its_element": {"La 5d": 0.23, "La 4f": 0.061, "Cu 3d": 0.1, "Ge 4s": 0.031, "Ge 4p": 0.27, "N 2p": 0.08}}, "ground_state": {"method": "r²SCAN", "program": "our DFT code", "energy_above_hull_meV_per_atom": 0, "magnetic_order": "none"}, "notes_on_the_results": {"notes": ["Within 1.5 eV of the Fermi level the density of states, per eV and atom and averaged over about 0.1 eV, is highest (0.45) at −1.25 eV. Within 1.5 eV of the Fermi level it is lowest (0.15) at +0.30 eV."]}, "run_times": {"this_property": ["Our DFT code, r²SCAN single point with density of states (8 atoms, 324 k-points, 2,312-point k-mesh for the density of states): 10 s on 16 vCPUs (AMD EPYC)."]}}